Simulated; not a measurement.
{"formula": "C15H14N2O2S", "space_group": "P-1", "property": "orbital make-up of the electronic states", "method": {"name": "r²SCAN+rVV10, with Löwdin's projections of the states", "program": "our DFT code", "known_error": "In our tests on 61 crystals, our DFT code and VASP agreed within 0.05 eV on a centre and 1 point on a share nine times in ten, but another choice of orbitals often changes a share by 10 to 60% of itself, and typically moves a centre by 0.1 eV, or by 0.3 for an early metal's d and 0.7 for a metal's p."}, "notes": ["Our DFT code projects the states on free atoms' orbitals, made orthogonal by Löwdin's method, and our own script averages over energy, so counts and shares are approximate.", "A shell's centre is the mean energy of the middle 80% of its filled states, over all its element's atoms, and its marks are the means around their 10% and 90% points. Its count includes its share of the bonds, so a formally empty shell has one too.", "Energies are from the valence-band top, and states are counted down to −12 eV. A shell may have gaps between its marks, so its centre is a mean and needn't be a level. Weight in a distant band can pull a mark far out, and the centre too.", "The shares of the highest filled and the lowest empty state are means over any states that are degenerate with them. Those within 0.3 eV can differ, since a flatter band nearby can outweigh that state.", "The rest of the states lies in shells that aren't named, such as most elements' outer s, or in no orbital, as between the atoms.", "The remaining notes are on the crystal's structure and ground state.", "In a crystal of molecules, the gap in r²SCAN+rVV10 was typically 35 to 45% narrower than by G₀W₀ in our tests."], "caution": "Some of these results are doubtful; see the notes after them.", "values": {"filled_shells": {"C 2p": {"electrons_per_atom": 2.7, "centre_eV": -5.18, "lower_mark_eV": -9.6, "upper_mark_eV": -1.4}, "H 1s": {"electrons_per_atom": 0.7, "centre_eV": -6.18, "lower_mark_eV": -10.2, "upper_mark_eV": -3.3}, "O 2p": {"electrons_per_atom": 4.4, "centre_eV": -4.37, "lower_mark_eV": -7.9, "upper_mark_eV": -1.4}, "N 2p": {"electrons_per_atom": 3.5, "centre_eV": -6.38, "lower_mark_eV": -10.5, "upper_mark_eV": -1.7}, "S 3p": {"electrons_per_atom": 4.4, "centre_eV": -1.64, "lower_mark_eV": -5.2, "upper_mark_eV": -0.3}}, "shares_within_0.3_eV_of_the_valence_band_top_percent": {"C 2p": 54, "O 2p": 18, "S 3p": 16, "N 2p": 8, "H 1s": 2, "the rest": 2}, "shares_within_0.3_eV_of_the_conduction_band_bottom_percent": {"C 2p": 68, "O 2p": 14, "S 3p": 7, "N 2p": 7, "H 1s": 1, "the rest": 4}, "shares_of_the_highest_filled_state_percent": {"C 2p": 57, "O 2p": 19, "S 3p": 13, "N 2p": 6, "H 1s": 3, "the rest": 2}, "shares_of_the_lowest_empty_state_percent": {"C 2p": 68, "O 2p": 13, "N 2p": 8, "S 3p": 6, "H 1s": 1, "the rest": 5}}, "structure": {"cell": {"a": 5.325, "b": 9.707, "c": 12.906, "alpha": 88.35, "beta": 90.95, "gamma": 90.16}, "sites": [["C", "2i", 0.0183, 0.243, 0.0979], ["C", "2i", 0.0757, 0.151, 0.7123], ["C", "2i", 0.0494, 0.7759, 0.4929], ["C", "2i", 0.0362, 0.5128, 0.1665], ["C", "2i", 0.146, 0.5772, 0.7965], ["C", "2i", 0.1561, 0.7128, 0.8306], ["C", "2i", 0.1627, 0.2808, 0.5546], ["C", "2i", 0.1413, 0.9023, 0.3338], ["C", "2i", 0.2271, 0.2413, 0.6567], ["C", "2i", 0.2015, 0.3336, 0.0615], ["C", "2i", 0.2333, 0.4281, 0.4087], ["C", "2i", 0.1991, 0.8673, 0.4367], ["C", "2i", 0.2111, 0.4678, 0.096], ["C", "2i", 0.3444, 0.8061, 0.7829], ["C", "2i", 0.3958, 0.9861, 0.1865], ["H", "2i", 0.0166, 0.1376, 0.0722], ["H", "2i", 0.0427, 0.469, 0.4114], ["H", "2i", 0.1238, 0.1237, 0.792], ["H", "2i", 0.0437, 0.618, 0.1922], ["H", "2i", 0.1056, 0.7478, 0.5715], ["H", "2i", 0.2817, 0.5447, 0.7406], ["H", "2i", 0.2412, 0.3476, 0.3516], ["H", "2i", 0.3355, 0.2979, 0.0059], ["H", "2i", 0.364, 0.5105, 0.3891], ["H", "2i", 0.3955, 0.2833, 0.6923], ["H", "2i", 0.385, 0.9138, 0.9187], ["H", "2i", 0.3533, 0.5388, 0.0675], ["H", "2i", 0.3813, 0.0743, 0.3226], ["H", "2i", 0.3674, 0.9085, 0.4729], ["O", "2i", 0.3123, 0.3764, 0.5085], ["O", "2i", 0.4154, 0.7889, 0.6938], ["N", "2i", 0.3033, -0.0046, 0.2814], ["N", "2i", 0.4336, 0.9117, 0.8424], ["S", "2i", 0.3261, 0.8626, 0.1022]], "relaxed_in": "r²SCAN+rVV10", "starting_structure": "a measured one from the Crystallography Open Database"}, "ground_state": {"method": "r²SCAN+rVV10", "program": "our DFT code", "energy_above_hull_meV_per_atom": 201, "magnetic_order": "none"}, "notes_on_the_results": {"notes": ["What a shell has below the lowest energy that is counted, as in the 2s bands of N, O and F, is left out, so its count can be short. That limit may run through a band here, so the marks and centres of H 1s and N 2p may depend on it.", "The remaining notes are on the crystal's structure and ground state.", "The crystal's relaxation moved far from the starting structure.", "Its volume ends 7% smaller than in the measured structure from which it began. The calculation leaves out thermal and zero-point expansion."]}, "run_times": {"this_property": ["Our DFT code, r²SCAN+rVV10 single point with density of states (68 atoms, 45 k-points, 330-point k-mesh for the density of states): 2.8 min on 16 vCPUs (AMD EPYC)."]}}